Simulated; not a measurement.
{"reaction": "CoCp(cod) → CoCp + cod", "what": "Loss of cod from (1,5-cyclooctadiene)(cyclopentadienyl)cobalt as a neutral molecule, in the gas", "ligands": {"Cp": "cyclopentadienyl", "cod": "1,5-cyclooctadiene"}, "about": "Each species is calculated as one uncharged molecule in vacuum, in its lowest form found, whatever its form in a real solid, liquid or vapour. Molecules are chosen to fill series, and some have never been made.", "series": ["Loss of cod from MCp(cod) as a neutral molecule, in the gas", "Loss of L from CoCpL as a neutral molecule, in the gas", "Loss of cod from Co(cod)Z as a neutral molecule, in the gas"], "method": {"program": "The DFT code, in Gaussian basis sets, with all electrons and scalar relativity (X2C).", "structures": "Shapes, conformers and spins were searched with the learned potential OrbMol-v2. The lowest few of each spin were then relaxed in PBE0-D3(BJ), which also gave the harmonic vibrations. That used x2c-TZVPPall on C and H, and the energies' basis on other atoms.", "energies": "Single points on those structures, each with a search for lower electronic states, in x2c-TZVPPall (quadruple zeta from K on) with added diffuse functions, and with no counterpoise correction. Open shells are unrestricted, and so is a singlet where that lowers it. Each species has the spin that is lowest in ωB97M-V, which is the main method. ωB97M(2) is a double hybrid. Its second-order term can fail badly for a partly filled d shell, above all in the first row.", "CCSD(T)": "On restricted Hartree–Fock orbitals, in x2c-TZVPPall, plus MP2's change on going to x2c-QZVPPall with added diffuse functions. Hf to Hg instead have cc-pwCVTZ-PP and cc-pwCVQZ-PP, with core potentials. The valence is correlated, with any shells just under it, and the rest is frozen. It isn't extrapolated to a complete basis. Where CCSD(T)'s reference wasn't Hartree–Fock's lowest determinant, both runs of MP2 kept that reference, by maximum overlap. ", "thermal_terms": "An ideal gas at 1 bar, of rigid rotors with PBE0-D3(BJ)'s unscaled harmonic vibrations. The entropy of modes under about 100 cm⁻¹ is damped by Grimme's formula. Only one conformer counts, so entropies and free energies of floppy molecules are rough. All the methods share these terms, and the spin–orbit shift.", "charges_and_bond_orders": "Intrinsic charges and spin populations come from the DFT code's own form of intrinsic atomic orbitals, and bond orders are Wiberg–Mayer indices in similar orbitals.", "spin_orbit_coupling": "Only degenerate radicals' first-order lowering is counted, from their PBE0 orbitals, or for a free atom from the DFT code's built-in PBE atom."}, "check_against_measurements": "This reaction counts as unchecked, as the check had too few cases like it. On 25 measured binding enthalpies of neutral ligands (mostly CO on transition metals, and amines and ethers on group 13), ωB97M-V is off by a mean of 13 kJ/mol (12%), and misses the marks that were set beforehand.", "check_of_the_search": "Of 139 random reactions that were searched again, with 2.5 times the effort and other random starts, 0 of 263 species and 2 of 32 saddles came out over 4 kJ/mol lower. The largest fall in a barrier was 41 kJ/mol (13%). The reaction enthalpies moved by a mean of 0.1 kJ/mol (0.04%). That leaves out 1 whose repeat hadn't ended.", "doubts": ["Some of these results are doubtful; see the notes after them."], "products_less_reactants": {"enthalpy_at_298_K_kJ_per_mol": {"ωB97M-V": 228.4, "PBE0-D3(BJ)": 241.3, "r²SCAN-D4": 326.7, "ωB97M(2)": 438.5, "CCSD(T)": 325.0}, "agreement": "The 5 values agree on its sign. They span 210 kJ/mol, or 92% of ωB97M-V's.", "its_parts_kJ_per_mol": {"ωB97M-V electronic energy": 240.2, "spin–orbit shift": 0.0, "PBE0-D3(BJ) zero-point energy": -15.9, "heating to 298 K": 4.1}, "PBE0-D3(BJ)_entropy_at_298_K_J_per_mol_K": 205, "ωB97M-V_Gibbs_energy_at_1_bar_kJ_per_mol": {"298 K": 167, "500 K": 125, "700 K": 84}, "D3(BJ)_dispersion's_part_of_PBE0's_value_kJ_per_mol": 28.6}, "the_broken_bond_in_PBE0-D3(BJ)": {"ligand": "cod", "binds": "by 4 of its 4 possible donor atoms", "distances_Å": {"Co–C": [1.994, 1.996, 2.004, 2.004]}, "sum_of_those_bonds'_orders": 1.91, "ligand's_intrinsic_charge_e": -0.41, "ligand's_Bader_charge_e": -0.32, "electronic_energy_to_part_the_unrelaxed_fragments_kJ_per_mol": 380, "their_relaxation_afterwards_kJ_per_mol": {"the rest": -4, "the ligand": -122}}, "ceilings_on_the_rate": {"method": "A rough ceiling, as no path was searched: the equilibrium constant, times the rate at which the two products would rejoin if every collision of hard spheres 5 Å across did so, and at most kT/h. A barrier to rejoining, a change of spin or the need to line up makes the real rate lower, perhaps by powers of ten. It's the forward rate alone, in the high-pressure limit, so a small molecule at a reactor's pressure can be far slower, and a surface far faster. The rates aren't checked against measurements, and an error of 10 kJ/mol changes one 8-fold at 300 °C. The methods share their entropies, whose error can be tenfold too, and isn't in the spread.", "200 °C": {"log10_of_the_rate_per_s": {"ωB97M-V": -4.7, "PBE0-D3(BJ)": -6.2, "r²SCAN-D4": -15.6, "ωB97M(2)": -27.9, "CCSD(T)": -15.4}, "spread_across_methods_in_powers_of_ten": 23.2, "in_ωB97M-V": {"set_by": "the products' parting", "ΔH_kJ_per_mol": 228, "log10_of_the_prefactor_of_exp(−ΔH/RT)_per_s": 20.4}}, "300 °C": {"log10_of_the_rate_per_s": {"ωB97M-V": -0.4, "PBE0-D3(BJ)": -1.5, "r²SCAN-D4": -9.3, "ωB97M(2)": -19.5, "CCSD(T)": -9.2}, "spread_across_methods_in_powers_of_ten": 19.1, "in_ωB97M-V": {"set_by": "the products' parting", "ΔH_kJ_per_mol": 227, "log10_of_the_prefactor_of_exp(−ΔH/RT)_per_s": 20.3}}, "400 °C": {"log10_of_the_rate_per_s": {"ωB97M-V": 2.7, "PBE0-D3(BJ)": 1.7, "r²SCAN-D4": -4.9, "ωB97M(2)": -13.6, "CCSD(T)": -4.8}, "spread_across_methods_in_powers_of_ten": 16.3, "in_ωB97M-V": {"set_by": "the products' parting", "ΔH_kJ_per_mol": 226, "log10_of_the_prefactor_of_exp(−ΔH/RT)_per_s": 20.3}}}, "species": [{"species": "CoCp(cod)", "name": "(1,5-cyclooctadiene)(cyclopentadienyl)cobalt", "formula": "C13H17Co", "spin": "singlet", "spins_tried": ["singlet", "triplet"], "starts_relaxed": {"by the learned potential": 98, "by DFT, until clearly higher": 3}, "in_PBE0-D3(BJ)": {"bonds_to_the_centre": [{"ligand": "Cp", "count": 1, "binds": "by 5 of its 5 possible donor atoms", "distances_Å": {"Co–C": [2.056, 2.069, 2.088, 2.093, 2.1]}, "sum_of_those_bonds'_orders": 1.14, "ligand's_intrinsic_charge_e": -0.43}, {"ligand": "cod", "count": 1, "binds": "by 4 of its 4 possible donor atoms", "distances_Å": {"Co–C": [1.994, 1.996, 2.004, 2.004]}, "sum_of_those_bonds'_orders": 1.91, "ligand's_intrinsic_charge_e": -0.41}], "angles_degrees": {"Cp–Co–cod": [179]}, "centre's_charge_e": {"intrinsic": 0.84, "Bader": 0.64}, "dipole_moment_D": 0.09, "highest_filled_level_eV": -5.48, "orbital_gap_eV": 5.13, "zero_point_energy_kJ_per_mol": 704.6, "entropy_at_298_K_J_per_mol_K": 450, "strongest_harmonic_infrared_bands_[cm⁻¹,km/mol]": [[826, 56], [3005, 136], [3061, 104], [3096, 60], [3158, 65]], "atoms_Å": "Co 0.000 0.000 0.000; C 0.518 -1.325 1.502; C -0.867 -1.044 1.587; C -1.440 -1.424 0.351; C -0.424 -1.995 -0.471; C 0.786 -1.932 0.242; H 1.252 -1.120 2.265; H -1.380 -0.594 2.421; H -2.475 -1.300 0.070; H -0.557 -2.374 -1.471; H 1.753 -2.252 -0.113; C 0.379 1.255 -2.603; C 1.592 1.724 -1.803; C 1.677 0.985 -0.485; C 1.136 1.479 0.713; C 0.367 2.766 0.850; C -0.737 2.862 -0.200; C -1.217 1.480 -0.586; C -0.719 0.773 -1.692; H 0.016 2.039 -3.281; H 0.673 0.416 -3.238; H 2.506 1.557 -2.377; H 1.547 2.800 -1.620; H 2.510 0.296 -0.392; H 1.609 1.147 1.632; H 1.039 3.634 0.809; H -0.085 2.778 1.844; H -1.574 3.447 0.186; H -0.386 3.391 -1.089; H -2.223 1.232 -0.262; H -1.388 0.046 -2.144"}}, {"species": "CoCp", "name": "(cyclopentadienyl)cobalt", "formula": "C5H5Co", "spin": "triplet", "⟨S²⟩_in_ωB97M-V": 2.016, "spins_tried": ["singlet", "triplet", "quintet"], "electronic_energies_of_other_low_spins_over_this_one_kJ_per_mol": {"quintet": {"ωB97M-V": 29.0, "PBE0-D3(BJ)": 12.0, "r²SCAN-D4": 13.9, "ωB97M(2)": 54.7}, "broken-symmetry singlet (a mixture of spins, with ⟨S²⟩ = 1.00 in ωB97M-V)": {"ωB97M-V": 55.7, "PBE0-D3(BJ)": 52.6, "r²SCAN-D4": 45.9, "ωB97M(2)": 42.3}}, "starts_relaxed": {"by the learned potential": 58, "by DFT, until clearly higher": 3}, "in_PBE0-D3(BJ)": {"bonds_to_the_centre": [{"ligand": "Cp", "count": 1, "binds": "by 5 of its 5 possible donor atoms", "distances_Å": {"Co–C": [2.081, 2.082, 2.082, 2.082, 2.082]}, "sum_of_those_bonds'_orders": 1.25, "ligand's_intrinsic_charge_e": -0.81}], "centre's_charge_e": {"intrinsic": 0.81, "Bader": 0.59}, "centre's_intrinsic_spin_population": 1.82, "dipole_moment_D": 2.8, "highest_filled_level_eV": -5.22, "orbital_gap_eV": 3.07, "zero_point_energy_kJ_per_mol": 214.0, "entropy_at_298_K_J_per_mol_K": 305, "strongest_harmonic_infrared_bands_[cm⁻¹,km/mol]": [[778, 19], [800, 128], [1012, 63], [1440, 6], [3249, 10]], "atoms_Å": "Co 0.000 0.000 0.000; C -0.441 -0.116 -2.031; C 0.966 0.022 -1.844; C 1.200 1.249 -1.155; C -0.062 1.869 -0.917; C -1.076 1.025 -1.458; H -0.935 -0.924 -2.549; H 1.723 -0.663 -2.194; H 2.166 1.655 -0.894; H -0.219 2.826 -0.444; H -2.135 1.233 -1.467"}}, {"species": "cod", "name": "1,5-cyclooctadiene", "formula": "C8H12", "smiles": "C1=C\\CC/C=C\\CC/1", "spin": "singlet"}], "notes_on_the_results": {"doubts": ["ωB97M-V's reaction energy is 97 kJ/mol below CCSD(T)'s 337 (both electronic), so the main value is unsure.", "The reaction energy by ωB97M(2) lies 112 kJ/mol outside the range of ωB97M-V, PBE0-D3(BJ) and r²SCAN-D4. Either side may be wrong, as where one determinant describes a species badly.", "The DFT code warned of CoCp in CCSD(T) (reference not lowest), so that method's value is less sure."]}, "run_times": ["search over shapes, conformers and spins, with the learned potential OrbMol-v2, 3 runs (11 to 31 atoms): 30 to 586 s each on 4 vCPUs (AMD EPYC).", "PBE0-D3(BJ) relaxations and vibrations, in the DFT code (31 atoms): 582 s on 16 vCPUs (AMD EPYC).", "single points in four functionals, with PBE0's charges and bond orders, in the DFT code (31 atoms): 618 s on 16 vCPUs (AMD EPYC).", "PBE0-D3(BJ) relaxations and vibrations, in the DFT code (11 atoms): 832 s on 4 vCPUs (AMD EPYC).", "single points in four functionals, with PBE0's charges and bond orders, in the DFT code, 3 runs (11 atoms): 338 to 515 s each on 4 vCPUs (AMD EPYC).", "PBE0-D3(BJ) relaxations and vibrations, in the DFT code (20 atoms): 44 s on 8 vCPUs (AMD EPYC).", "single points in four functionals, with PBE0's charges and bond orders, in the DFT code (20 atoms): 51 s on 8 vCPUs (AMD EPYC).", "CCSD(T) in a triple-zeta basis, and MP2 in a quadruple-zeta one, in the DFT code (31 atoms): 119 s on one H200.", "CCSD(T) in a triple-zeta basis, and MP2 in a quadruple-zeta one, in the DFT code, 3 runs (11 to 20 atoms): 336 to 2,127 s each on 16 vCPUs (AMD EPYC, Intel Xeon).", "PBE0-D3(BJ) single points of the two unrelaxed fragments, in the DFT code (11 atoms): 20 s on 8 vCPUs (AMD EPYC)."]}